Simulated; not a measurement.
{"formula": "RbLi6SbO6", "space_group": "R-3m", "property": "Mössbauer parameters", "of": {"nucleus": "121Sb"}, "method": {"name": "r²SCAN", "program": "dft", "known_error": "In our tests its isomer shifts missed 16 measured ones by 0.5 mm/s on average, and its quadrupole couplings missed 83 measured ones of various elements, three of them Sb's, by 10% in the median."}, "notes": ["The parameters are for atoms at rest. Velocities are for the γ ray of 37.13 keV. The coupling is eQVzz, for the ground level's tabulated quadrupole moment Q of −543 mb (Stone, IAEA, INDC(NDS)-0833, 2021).", "The isomer shift is against InSb, from the density at the nucleus by a straight line that is fitted to the measured shifts of 16 sites. In our tests that line put InSb itself at +0.47 mm/s, and not at zero. How well it ranks similar crystals hasn't been tested.", "Spin–orbit coupling is left out, which can move the gradients at and beside Sb. In our tests it moved some heavy elements' by next to nothing, and Bi's in Bi₂Se₃ by over half.", "The remaining notes are on the crystal's structure and ground state.", "The gap in r²SCAN is typically 20 to 30% too narrow, by our tests."], "structure": {"cell": {"a": 8.273, "c": 7.205}, "sites": [["Rb", "3a", 0, 0, 0], ["Li", "18g", 0.343, 0, 0.5], ["Sb", "3b", 0, 0, 0.5], ["O", "18h", 0.1182, 0.8818, 0.6532]], "relaxed_in": "r²SCAN", "starting_structure": "a calculated one, made by putting other elements into a structure from the Materials Project or the Crystallography Open Database and relaxing it with the learned potential PET-OMat"}, "values": {"sites": {"Sb": {"isomer_shift_mm_per_s": 7.76, "quadrupole_coupling_mm_per_s": -1.33, "Vzz_1e21_V_per_m2": 3.04, "asymmetry": 0, "Vzz_axis": "along c"}}}, "ground_state": {"method": "r²SCAN", "program": "dft", "energy_above_hull_meV_per_atom": 0, "magnetic_order": "none"}, "notes_on_the_results": {"notes": ["By Löwdin's projections, Sb's valence shell holds 1.01 s and 1.85 p electrons, of which the p orbital along the axis of Vzz holds 0.61 electrons, and the two across it 0.62 each on average. These counts move charge from anions to cations, so they compare only between sites with like neighbours, and to about 0.03 electron. In our tests an imbalance of under 0.2 electron followed the gradient poorly. In a few test crystals an s electron was worth about −19 mm/s of shift, and a p electron +1."]}, "run_times": {"this_property": ["r²SCAN single point with electric field gradients (14 atoms, 7×7×7 k-mesh): 14 s on 4 vCPUs (Intel Xeon).", "r²SCAN single point (14 atoms, 7×7×7 k-mesh): 18 s on 4 vCPUs (Intel Xeon).", "Together these used 2.1 vCPU-minutes."]}}